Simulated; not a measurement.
{"formula": "CaO2", "space_group": "I4/mmm", "property": "core-level shift in X-ray photoemission", "of": {"line": "Ca 2p", "reference": "calcium, in space group 225"}, "method": {"name": "r²SCAN without spin–orbit coupling, with a core electron taken out of one atom in a supercell of 48 atoms, and the valence electrons relaxed (ΔSCF). Our own script subtracts the reference crystal's result", "program": "VASP 6.6.1, with our DFT code and pydefect 0.10.1 for a charged supercell's images", "known_error": "In our tests on 16 lines of oxides with a gap, 11 shifts were 0.4 to 1.5 eV above the measured ones, by 1.1 on average, and the others, which were Ti's and those of the narrow-gap Bi₂O₂Se, were up to 0.8 below them."}, "notes": ["The hole leaves the supercell charged. The screening part includes a correction of +0.78 eV for its periodic images, with the electrons' permittivity of 3.1 to 3.3 that our DFT code gives in r²SCAN.", "Counted from the valence band's top, as the known error's measurements of such crystals are too, a shift tells as much of that top as of the atom's charge. Counted from the Fermi level, as most spectra are, the line would lie higher by up to that top's real distance from the conduction band. The top is r²SCAN's, whose error differs between kinds of state, so a small shift between two crystals with unlike tops may be the functional's.", "A positive shift is a higher binding energy than the reference's. The initial-state part is from the level's depth in the ground state, and the screening part is positive where the hole is screened less well than in the reference. Satellites, vibrations and surfaces are left out.", "The level's depth is from the crystal's own cell, and the screening part from two runs of the supercell with the same settings, with the hole and without. There the hole's atom is a species of its own, and the others may have softer PAW files.", "The reference was calculated at its measured structure.", "The remaining notes are on the crystal's structure and ground state.", "A real form can lie above another if it is made at high pressure or temperature. DFT can also misrank two forms, as r²SCAN puts rutile above anatase, and hcp Co above bcc.", "The gap in r²SCAN is typically 20 to 30% too narrow, by our tests."], "values": {"binding_energy_from_the_valence_band_top_eV": 345.37, "binding_energy_shift_eV": -0.83, "initial_state_part_eV": -3.54, "screening_part_eV": 2.71, "counted_from": "the valence band's top", "reference_counted_from": "the Fermi level"}, "structure": {"cell": {"a": 3.268, "c": 6.735}, "sites": [["Ca", "2a", 0, 0, 0], ["O", "4e", 0, 0, 0.389]], "relaxed_in": "r²SCAN", "starting_structure": "a calculated one from the Materials Project"}, "ground_state": {"method": "r²SCAN", "program": "our DFT code", "energy_above_hull_meV_per_atom": 80, "magnetic_order": "none"}, "notes_on_the_results": {"notes": ["The remaining notes are on the crystal's structure and ground state.", "The crystal lies 80 meV per atom above another structure of this formula, one from OQMD in space group C2/c."]}, "run_times": {"this_property": ["Our DFT code, r²SCAN DFPT permittivity and Born charges with their ground state (3 atoms, 245 k-points, further k-points of its own for the field's response): 6 s on 4 vCPUs (AMD EPYC).", "pydefect, image-charge correction: 1 s on 4 vCPUs (Intel Xeon).", "Its runs, timed or not, include those on its reference."]}}